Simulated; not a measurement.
{"material": "amorphous SiO₂/largely crystalline HfO₂ with an oxide layer of 75% Ba and 25% Ag", "family": "dipole layers between amorphous silica and largely crystalline hafnia", "design": {"dopant": "Ba", "codopant": "Ag", "share": 25}, "added_cations_1e14_per_cm2": {"Ag": 1.81, "Ba": 5.44}, "method": "Learned potentials made this structure. NEP89 quenched the two films, and PET-MAD relaxed them, and then, with every mass set to 25 u, melted the middle of the stack at 5000 K, held it at 3200 K for 4.5 ps, cooled it to 1400 K in 9 ps and then to 100 K, and relaxed it. r²SCAN at 500 eV (PAW, Γ point, dipole correction) then relaxed it for up to 12 steps, towards 0.12 eV/Å. Atoms tagged 0 stayed where the potentials put them, and those tagged 2 moved as one body. The undoped stacks' and crystalline oxides' values were calculated beforehand in the DFT code, with the same PAW files. A threshold shift is the vacuum step of a blank, which is the same stack with a layer of HfO₂, less this stack's.", "check_against_measurements": "This method missed its check: for six elements, differences between mean shifts were 0.32 V off, where 0.25 was allowed and predicting no change gives 0.44. That supports a large change's direction, and not its size. The other quantities are unchecked. No measured shift was compared for Ag. No measured shift was compared for Ba.", "limits": "There is no silicon channel, gate metal or fixed charge, and the layer was put at the interface by hand. The potentials have no explicit long-range electrostatics. PET-MAD's energies favour large dipoles more than r²SCAN's do, so it probably exaggerates differences between layers. The slab's free faces can set its gap. The melt's height is fixed by an assumed volume for each oxide, which the added thickness mostly repeats.", "note": "This is one small glass. Its step scatters from glass to glass by 0.6 to 1.2 V, depending on the layer, so only the mean of many is a prediction. A state's shares are as the DFT code divides it among the atoms, and another division would give other shares.", "zero_of_the_shifts": "The blank only adds HfO₂ to HfO₂, which should shift nothing, yet its vacuum step lies 0.26 ± 0.05 V from that of the stack with no layer, for an unknown cause. So the zero of these shifts is unsure by about that much, and those from the blank were mostly more negative than the measured ones.", "threshold_shift_of_all_cells_V": {"mean": -1.365, "standard_error": 0.095, "cells": 126, "mean_from_the_stack_with_no_layer": -1.102}, "r2SCAN": {"vacuum_step_hafnia_less_silica_eV": -0.672, "slab_gap_eV": 2.77, "highest_filled_state_shares": {"O": 0.94, "Si": 0.0, "Hf": 0.04, "Ba": 0.01, "Ag": 0.0}, "lowest_empty_state_shares": {"O": 0.47, "Si": 0.06, "Hf": 0.0, "Ba": 0.06, "Ag": 0.4}, "threshold_shift_V": -0.623, "largest_force_left_eV_per_angstrom": 0.112, "dopants": {"Ag": {"effective_coordination_number": 2.87, "oxygen_bond_angstrom": 2.287, "share_of_its_oxygens_on_Si": 1.0, "share_of_its_oxygens_on_Hf": 0.0}, "Ba": {"effective_coordination_number": 4.64, "oxygen_bond_angstrom": 2.643, "share_of_its_oxygens_on_Si": 0.62, "share_of_its_oxygens_on_Hf": 0.5}}, "Si_O_Si_bridges": 43, "oxygens_on_one_Si": 10, "O_O_bonds": 0}, "structure_from_the_learned_potentials": {"cell_angstrom": [10.5, 10.5, 29.0], "elements": "O O Si O O O O Si O O O Si O O O Si O Si Si O O O O O O O Si O Si Si O O O Si O O Si O Si O Si O O O O Si O O Si O Si O O O O Si O O Si O O Si Si O O Si Si O Si Si O O O O Hf O O O O O O O O O Hf Hf O Hf Hf O O Hf O Hf O O O Hf O Hf Hf O O O O O O Hf Hf O O O Hf Hf O O Hf O Hf O O Hf O O O Hf O O O O Hf Hf O Hf O O O Hf O O O O Hf Hf O O Ba Ag Ag Ba Ba Ba O O O Ba Ba O O", "tags": "100010011000011001001011001001101010111110011001111100111000010011110011221211122212221211122112112121212221221112121211222212211112221121112121111111111111111", "positions_angstrom": [[6.376, 9.229, 9.623], [10.329, 9.98, 5.254], [3.38, 1.358, 5.957], [6.757, 5.049, 8.15], [0.872, 9.589, 9.738], [6.169, 8.656, 5.453], [4.841, 9.188, 7.636], [4.739, 7.181, 13.33], [5.429, 10.323, 15.984], [3.032, 5.545, 5.028], [8.821, 7.913, 5.329], [7.364, 7.682, 5.997], [7.902, 3.769, 6.182], [1.752, 6.5, 11.036], [3.105, 2.34, 10.237], [0.332, 0.782, 6.072], [10.494, 8.426, 7.362], [4.147, 2.118, 8.962], [10.331, 9.633, 8.451], [9.469, 2.91, 8.178], [8.933, 4.28, 10.375], [4.723, 3.605, 8.778], [4.362, 6.174, 8.753], [6.947, 0.419, 7.499], [10.488, 4.592, 6.473], [1.016, 7.548, 5.063], [10.08, 3.632, 9.455], [3.54, 8.05, 5.691], [9.413, 3.357, 6.617], [6.92, 6.306, 11.335], [7.134, 2.886, 12.006], [0.295, 0.471, 7.675], [0.291, 2.488, 10.345], [10.304, 8.426, 5.732], [5.975, 7.327, 12.204], [1.853, 0.997, 5.636], [0.989, 9.994, 11.312], [7.776, 7.18, 10.26], [2.993, 1.641, 11.737], [5.142, 8.303, 14.428], [0.214, 2.199, 11.93], [9.912, 2.078, 5.75], [6.963, 6.157, 5.693], [5.964, 5.211, 10.604], [0.756, 4.665, 8.946], [3.625, 4.202, 5.794], [1.872, 6.428, 7.194], [0.883, 8.685, 12.233], [7.656, 8.35, 9.116], [5.048, 0.846, 9.444], [5.412, 5.051, 9.05], [10.403, 0.559, 11.963], [3.558, 1.579, 7.564], [3.666, 2.724, 5.105], [1.724, 2.379, 12.495], [5.887, 10.31, 8.426], [3.333, 7.668, 12.661], [4.324, 0.111, 5.49], [2.386, 6.914, 5.71], [5.187, 4.408, 6.162], [7.48, 7.823, 7.596], [1.725, 7.217, 12.457], [4.714, 9.126, 6.034], [2.556, 3.998, 7.018], [0.999, 6.651, 13.738], [8.336, 3.897, 11.861], [4.923, 8.786, 16.012], [4.31, 1.727, 12.586], [6.7, 4.818, 6.539], [1.29, 4.928, 7.43], [7.883, 5.437, 12.364], [8.935, 9.355, 9.211], [6.478, 5.664, 23.907], [1.228, 8.418, 22.147], [7.056, 0.896, 16.487], [1.219, 5.69, 21.955], [5.125, 4.467, 18.107], [7.946, 0.351, 14.84], [8.19, 4.526, 18.28], [4.731, 8.42, 22.135], [4.73, 0.445, 21.95], [6.478, 0.414, 23.903], [3.046, 7.102, 20.359], [2.975, 5.665, 23.901], [9.98, 9.538, 22.444], [8.226, 1.701, 23.54], [2.983, 4.421, 20.285], [8.226, 6.95, 23.537], [1.268, 0.726, 19.76], [3.07, 1.669, 19.651], [8.309, 1.958, 18.18], [4.728, 1.703, 23.534], [4.726, 3.168, 22.144], [4.755, 0.563, 19.812], [6.483, 4.457, 20.31], [9.977, 8.103, 23.972], [3.429, 8.464, 16.547], [8.274, 0.7, 19.876], [6.475, 8.105, 23.959], [4.524, 5.681, 19.724], [4.727, 6.955, 23.528], [3.261, 6.297, 18.172], [6.475, 2.855, 23.968], [6.543, 1.795, 20.196], [1.223, 3.166, 22.144], [9.974, 5.661, 23.907], [8.233, 8.415, 22.147], [10.033, 8.774, 18.236], [9.973, 4.285, 22.437], [9.974, 2.853, 23.965], [6.671, 9.755, 20.302], [9.947, 1.964, 20.244], [8.052, 5.767, 19.856], [2.974, 4.286, 22.437], [8.054, 9.968, 18.005], [2.981, 8.104, 23.958], [2.888, 8.392, 18.746], [9.981, 0.412, 23.916], [9.962, 3.26, 18.69], [8.542, 7.47, 18.88], [2.975, 2.854, 23.964], [2.98, 9.537, 22.433], [8.233, 0.439, 21.959], [4.728, 5.69, 21.952], [9.969, 4.798, 20.251], [1.226, 1.701, 23.536], [2.982, 0.413, 23.901], [6.085, 7.883, 16.793], [4.754, 9.309, 18.691], [5.335, 1.502, 18.078], [6.537, 3.11, 18.599], [6.477, 4.286, 22.438], [8.224, 3.161, 22.144], [1.224, 6.952, 23.536], [9.913, 9.843, 20.147], [0.8, 1.904, 18.107], [8.225, 5.689, 21.955], [1.472, 5.718, 19.774], [6.68, 2.828, 16.324], [2.897, 9.784, 20.337], [1.223, 0.443, 21.955], [1.357, 9.792, 18.288], [6.484, 9.538, 22.433], [6.663, 8.513, 18.653], [0.936, 4.594, 18.114], [6.222, 6.878, 19.694], [3.353, 8.105, 9.602], [4.976, 3.907, 12.648], [2.678, 4.597, 10.713], [6.398, 5.298, 15.908], [9.358, 8.769, 14.195], [3.062, 2.923, 17.517], [0.861, 7.372, 18.795], [9.644, 3.178, 12.63], [10.128, 8.278, 16.351], [6.503, 0.568, 12.656], [1.598, 6.507, 16.148], [2.494, 0.1, 11.445], [4.72, 5.707, 13.949]]}, "structure_after_r2SCAN": {"cell_angstrom": [10.5, 10.5, 29.0], "elements": "O O Si O O O O Si O O O Si O O O Si O Si Si O O O O O O O Si O Si Si O O O Si O O Si O Si O Si O O O O Si O O Si O Si O O O O Si O O Si O O Si Si O O Si Si O Si Si O O O O Hf O O O O O O O O O Hf Hf O Hf Hf O O Hf O Hf O O O Hf O Hf Hf O O O O O O Hf Hf O O O Hf Hf O O Hf O Hf O O Hf O O O Hf O O O O Hf Hf O Hf O O O Hf O O O O Hf Hf O O Ba Ag Ag Ba Ba Ba O O O Ba Ba O O", "tags": "100010011000011001001011001001101010111110011001111100111000010011110011221211122212221211122112112121212221221112121211222212211112221121112121111111111111111", "positions_angstrom": [[6.393, 9.208, 9.605], [10.329, 9.98, 5.254], [3.38, 1.358, 5.957], [6.757, 5.049, 8.15], [0.898, 9.562, 9.725], [6.169, 8.656, 5.453], [4.841, 9.188, 7.636], [4.945, 7.196, 13.287], [6.176, 10.408, 15.576], [3.032, 5.545, 5.028], [8.821, 7.913, 5.329], [7.364, 7.682, 5.997], [7.902, 3.769, 6.182], [2.076, 6.522, 11.068], [3.166, 2.328, 10.254], [0.332, 0.782, 6.072], [10.494, 8.426, 7.362], [4.172, 2.109, 8.958], [10.331, 9.633, 8.451], [9.469, 2.91, 8.178], [8.959, 4.23, 10.403], [4.723, 3.605, 8.778], [4.443, 6.197, 8.881], [6.991, 0.386, 7.482], [10.488, 4.592, 6.473], [1.016, 7.548, 5.063], [10.106, 3.613, 9.458], [3.54, 8.05, 5.691], [9.413, 3.357, 6.617], [6.983, 6.212, 11.249], [7.208, 2.908, 12.167], [0.295, 0.471, 7.675], [0.363, 2.5, 10.343], [10.304, 8.426, 5.732], [5.867, 7.19, 11.917], [1.853, 0.997, 5.636], [1.067, 9.964, 11.299], [7.825, 7.124, 10.197], [3.076, 1.612, 11.753], [5.752, 8.339, 14.115], [0.292, 2.169, 11.926], [9.912, 2.078, 5.75], [6.963, 6.157, 5.693], [6.114, 5.016, 10.586], [0.76, 4.674, 8.949], [3.625, 4.202, 5.794], [1.872, 6.428, 7.194], [1.03, 8.642, 12.215], [7.678, 8.336, 9.108], [5.085, 0.839, 9.406], [5.446, 5.017, 9.084], [10.487, 0.537, 11.909], [3.558, 1.579, 7.564], [3.666, 2.724, 5.105], [1.8, 2.337, 12.506], [5.921, 10.297, 8.406], [3.444, 7.726, 12.917], [4.324, 0.111, 5.49], [2.386, 6.914, 5.71], [5.187, 4.408, 6.162], [7.48, 7.823, 7.596], [1.894, 7.203, 12.494], [4.714, 9.126, 6.034], [2.556, 3.998, 7.018], [1.13, 6.516, 13.68], [8.414, 3.886, 11.92], [5.753, 8.85, 15.718], [4.393, 1.72, 12.604], [6.7, 4.818, 6.539], [1.29, 4.928, 7.43], [7.962, 5.463, 12.357], [8.941, 9.356, 9.219], [7.462, 5.477, 23.635], [2.212, 8.231, 21.875], [7.947, 0.859, 16.284], [2.204, 5.503, 21.684], [5.927, 4.09, 17.931], [8.686, 0.256, 14.598], [9.146, 4.363, 18.027], [5.716, 8.233, 21.863], [5.715, 0.258, 21.678], [7.463, 0.227, 23.631], [3.979, 6.864, 20.017], [3.96, 5.478, 23.629], [10.965, 9.351, 22.172], [9.211, 1.514, 23.268], [3.913, 4.247, 20.005], [9.211, 6.763, 23.265], [2.251, 0.545, 19.502], [4.072, 1.463, 19.321], [9.269, 1.799, 17.897], [5.712, 1.516, 23.262], [5.711, 2.982, 21.873], [5.735, 0.359, 19.56], [7.455, 4.304, 20.049], [10.962, 7.916, 23.7], [4.309, 8.448, 16.304], [9.261, 0.52, 19.608], [7.46, 7.918, 23.687], [5.466, 5.482, 19.428], [5.712, 6.768, 23.257], [4.534, 6.251, 17.75], [7.46, 2.668, 23.696], [7.538, 1.619, 19.964], [2.208, 2.979, 21.872], [10.959, 5.474, 23.635], [9.218, 8.228, 21.875], [11.041, 8.587, 18.003], [10.957, 4.098, 22.165], [10.959, 2.666, 23.693], [7.656, 9.538, 20.016], [10.916, 1.801, 19.965], [9.025, 5.605, 19.578], [3.959, 4.099, 22.165], [9.044, 9.81, 17.733], [3.966, 7.918, 23.686], [3.882, 8.213, 18.446], [10.966, 0.226, 23.644], [10.944, 3.077, 18.401], [9.543, 7.333, 18.693], [3.96, 2.667, 23.692], [3.965, 9.35, 22.161], [9.218, 0.252, 21.687], [5.713, 5.503, 21.68], [10.951, 4.612, 19.968], [2.21, 1.514, 23.264], [3.967, 0.226, 23.629], [7.073, 8.017, 16.336], [5.752, 9.147, 18.388], [6.4, 1.245, 17.832], [7.514, 2.957, 18.399], [7.462, 4.099, 22.167], [9.209, 2.975, 21.872], [2.209, 6.765, 23.264], [10.906, 9.677, 19.896], [1.76, 1.694, 17.841], [9.21, 5.502, 21.683], [2.393, 5.501, 19.53], [7.571, 2.771, 16.093], [3.914, 9.591, 20.069], [2.208, 0.256, 21.683], [2.342, 9.616, 18.051], [7.469, 9.351, 22.162], [7.65, 8.374, 18.329], [1.948, 4.392, 17.83], [7.194, 6.61, 19.126], [3.59, 8.208, 9.788], [5.046, 3.889, 12.748], [2.773, 4.567, 10.691], [6.783, 5.275, 15.871], [9.63, 8.401, 14.277], [4.029, 2.489, 17.065], [1.908, 7.138, 18.422], [9.747, 3.173, 12.638], [11.044, 8.131, 16.137], [6.698, 0.53, 12.899], [2.466, 6.33, 15.868], [2.58, 0.075, 11.42], [4.919, 5.765, 14.021]]}, "run_times": ["melt and quench of 2 cells with the learned potential PET-MAD, 64 runs (159 atoms): 2,078 to 5,082 s each on 4 vCPUs (AMD EPYC, Intel Xeon).", "r²SCAN relaxation, 126 runs (159 atoms): 127 to 819 s each on 16 vCPUs (AMD EPYC, Intel Xeon).", "HSE06 single point, 4 runs (159 atoms): 568 to 1,014 s each on 16 vCPUs (AMD EPYC, Intel Xeon)."]}